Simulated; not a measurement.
{"formula": "Ni3Cu", "space_group": "Pmmm", "property": "magnetocrystalline anisotropy and orbital moments", "method": {"name": "r²SCAN with spin–orbit coupling, in the projected form, by second variation, summed by tetrahedra", "program": "dft", "known_error": "On 20 ferromagnetic metals in our tests, given their measured structures and orders, it had the measured easy direction for 16 and the anisotropy constant within a factor of two for 10, but another order can reverse its sign. r²SCAN has no unique form for spins that can tilt. On 60 random magnets with small cells, in the DFT code but with smearing, older PAW data and coarser k-meshes, the spin–orbit part in its multicollinear form, which we trust less, differed from the projected form's by a median of 21%, and had the other sign for 6. In the projected form, second variation came within 10% of self-consistent runs for 56 of the 58 of those that had both."}, "notes": ["The anisotropy field is 2K/M, the magnetic hardness is √(K/μ₀M²), and the bound on the energy product is for a coercivity as large as that field.", "The anisotropy is for 0 K, and includes the dipolar energy. We haven't tested the orbital moments against measurements.", "An element's sites are numbered as they come in the structure.", "The remaining notes are on the crystal's structure and ground state.", "r²SCAN can give a metal moments that are too large, or that the real one lacks, and can choose the wrong order."], "caution": "The crystal's structure or ground state is in some doubt; see the notes after the results.", "values": {"anisotropy_constant_MJ_per_m3": 0.65, "anisotropy_energy_meV_per_magnetic_atom": 0.058, "easy_axis": "a", "hard_axis": "c", "direction_is_clear_of_the_k_point_error": true, "anisotropy_field_T": 3.3, "magnetic_hardness_parameter": 1.8, "bound_on_the_energy_product_kJ_per_m3": 50, "spin_magnetisation_T": 0.5, "orbital_moments_μB": {"spins along a": {"Ni1": 0.051, "Ni2": 0.051}, "spins along b": {"Ni1": 0.054, "Ni2": 0.043}}}, "structure": {"cell": {"a": 2.476, "b": 3.488, "c": 4.965}, "sites": [["Ni", "1a", 0, 0, 0], ["Ni", "2t", 0.5, 0.5, 0.2452], ["Cu", "1c", 0, 0, 0.5]], "relaxed_in": "r²SCAN", "starting_structure": "a calculated one from the Alexandria database"}, "ground_state": {"method": "r²SCAN", "program": "dft", "energy_above_hull_meV_per_atom": 44, "magnetic_order": "ferromagnetic"}, "notes_on_the_results": {"notes": ["Spin–orbit coupling is added to the collinear state by second variation. In r²SCAN the spin moments within atomic spheres are Ni1 0.74, Ni2 0.64 μB.", "The easiest direction is a. Spins along b cost 0.058 meV per magnetic atom more, and along c, the hardest, 0.086. The barrier between the first two is K = 0.65 MJ/m³, to within about 0.03 from the k-points and how they are summed.", "In meV per magnetic atom, the energy along b less that along a is made of +0.062 from spin–orbit coupling in second variation with smearing, −0.005 from removing the smearing and +0.001 from the dipolar fields between the atoms (without a sample's shape). Half the change in each element's spin–orbit energy is Ni +0.065, Cu −0.004. That splits what two elements cause together equally between them, and would add up to the first part if second order were exact.", "Orbital moments are means over a site's atoms, projected on orthogonalised (Löwdin) atomic orbitals, in second variation, and positive where parallel to the atom's spin.", "The dipolar part is summed over the spin density of the run without spin–orbit coupling. It leaves out each atom's field on itself, taking an atom to be all the points that lie nearest to it.", "In its projected form, r²SCAN sees the spin density only along the direction that is being tested, so a tilt of the spins away from that direction has no exchange field.", "The finest k-mesh has 23,328 points. The directions' energies are summed on it by tetrahedra, which have no smearing but converge more slowly with the k-mesh. The density, the spin and orbital moments and the elements' shares have a Gaussian smearing of 0.1 eV. The PAW data and the cutoff, of 528 eV, are the defaults of the DFT code.", "The remaining notes are on the crystal's structure and ground state.", "Another structure of this formula, one from Alexandria in space group R-3m, lies 18 meV per atom below the crystal."]}, "run_times": {"this_property": ["r²SCAN single point (4 atoms, 864 k-points, spin-polarised): 18 s on 4 vCPUs (Intel Xeon).", "NumPy and SciPy, dipolar sum over the spin density: 1 s on 4 vCPUs (Intel Xeon).", "r²SCAN single point with force-theorem magnetic anisotropy, continued from the converged state, 2 runs (4 atoms, 864 k-points, spin-polarised): 1.8 min (6,912-point k-mesh for the non-self-consistent bands) and 5.2 min (23,328-point k-mesh for the non-self-consistent bands) on 4 vCPUs (Intel Xeon).", "Together these used 29 vCPU-minutes."]}}